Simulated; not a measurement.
{"material": "amorphous SiO₂/largely crystalline HfO₂ with an oxide layer of 50% Sc and 50% Te", "family": "dipole layers between amorphous silica and largely crystalline hafnia", "design": {"dopant": "Sc", "codopant": "Te", "share": 50}, "added_cations_1e14_per_cm2": {"Sc": 3.63, "Te": 3.63}, "method": "Learned potentials made this structure. NEP89 quenched the two films, and PET-MAD relaxed them, and then, with every mass set to 25 u, melted the middle of the stack at 5000 K, held it at 3200 K for 4.5 ps, cooled it to 1400 K in 9 ps and then to 100 K, and relaxed it. r²SCAN at 500 eV (PAW, Γ point, dipole correction) then relaxed it for up to 12 steps, towards 0.12 eV/Å. Atoms tagged 0 stayed where the potentials put them, and those tagged 2 moved as one body. The undoped stacks' and crystalline oxides' values were calculated beforehand in the DFT code, with the same PAW files. A threshold shift is the vacuum step of a blank, which is the same stack with a layer of HfO₂, less this stack's.", "check_against_measurements": "This method missed its check: for six elements, differences between mean shifts were 0.32 V off, where 0.25 was allowed and predicting no change gives 0.44. That supports a large change's direction, and not its size. The other quantities are unchecked. Measured with Sc alone, in other stacks: −0.05 V for a whole film of its oxide, with fixed charge taken out (Adachi et al., ECS Transactions 11(4), 157, 2007). No measured shift was compared for Te.", "limits": "There is no silicon channel, gate metal or fixed charge, and the layer was put at the interface by hand. The potentials have no explicit long-range electrostatics. PET-MAD's energies favour large dipoles more than r²SCAN's do, so it probably exaggerates differences between layers. The slab's free faces can set its gap. The melt's height is fixed by an assumed volume for each oxide, which the added thickness mostly repeats.", "note": "This is one small glass. Its step scatters from glass to glass by 0.6 to 1.2 V, depending on the layer, so only the mean of many is a prediction. A state's shares are as the DFT code divides it among the atoms, and another division would give other shares.", "zero_of_the_shifts": "The blank only adds HfO₂ to HfO₂, which should shift nothing, yet its vacuum step lies 0.26 ± 0.05 V from that of the stack with no layer, for an unknown cause. So the zero of these shifts is unsure by about that much, and those from the blank were mostly more negative than the measured ones.", "threshold_shift_of_all_cells_V": {"mean": -0.511, "standard_error": 0.065, "cells": 126, "mean_from_the_stack_with_no_layer": -0.248}, "r2SCAN": {"vacuum_step_hafnia_less_silica_eV": -0.533, "slab_gap_eV": 3.088, "highest_filled_state_shares": {"O": 0.77, "Si": 0.0, "Hf": 0.04, "Sc": 0.01, "Te": 0.19}, "lowest_empty_state_shares": {"O": 0.43, "Si": 0.02, "Hf": 0.04, "Sc": 0.05, "Te": 0.46}, "threshold_shift_V": -0.849, "largest_force_left_eV_per_angstrom": 0.068, "dopants": {"Sc": {"effective_coordination_number": 4.44, "oxygen_bond_angstrom": 2.07, "share_of_its_oxygens_on_Si": 0.5, "share_of_its_oxygens_on_Hf": 0.44}, "Te": {"effective_coordination_number": 3.55, "oxygen_bond_angstrom": 1.973, "share_of_its_oxygens_on_Si": 0.21, "share_of_its_oxygens_on_Hf": 0.5}}, "Si_O_Si_bridges": 44, "oxygens_on_one_Si": 9, "O_O_bonds": 0}, "structure_from_the_learned_potentials": {"cell_angstrom": [10.5, 10.5, 29.0], "elements": "O O O O O O O O Si O Si O O O Si O Si O O Si O Si O O Si Si Si O O O Si O O O Si O Si O O O Si O O O O O O O O Si Si Si Si O Si O O O O Si O O Si O Si O Si O O O Si Si Hf O O Hf Hf O O O O Hf O O O O O Hf O Hf O O O O Hf O O Hf O Hf O Hf O O O O O O Hf O O O O Hf Hf Hf O Hf O O Hf O O O Hf O Hf O O O Hf Hf O O Hf O Hf O O O Hf O Hf O O O O O Sc Te O Te O O O Sc Te Sc O O O O Te Sc O O", "tags": "0010101011011011001010000001111001010101011010001010001011110011101010112121222212122121111211212112121222112222121121221121221221221121111212111111111111111111111111", "positions_angstrom": [[5.346, 7.885, 5.395], [6.791, 5.822, 5.796], [6.758, 8.582, 9.268], [0.037, 2.566, 6.611], [10.4, 9.229, 14.663], [3.437, 4.273, 8.03], [8.692, 5.585, 12.031], [1.665, 0.792, 5.643], [3.874, 9.001, 11.331], [6.07, 0.52, 9.965], [1.586, 2.216, 6.405], [7.326, 4.9, 9.954], [0.298, 9.128, 10.405], [2.336, 8.826, 7.142], [7.219, 10.176, 9.213], [1.837, 3.275, 9.993], [7.77, 0.373, 6.244], [4.191, 5.452, 5.772], [7.219, 3.298, 12.053], [1.474, 7.513, 7.618], [5.008, 1.804, 11.961], [8.383, 5.905, 6.065], [7.542, 0.557, 7.839], [5.347, 9.317, 7.592], [9.937, 8.491, 5.855], [5.214, 8.133, 8.706], [2.143, 9.734, 5.78], [0.043, 3.796, 11.761], [4.875, 9.099, 12.581], [4.301, 8.102, 10.001], [9.912, 10.399, 10.921], [5.153, 6.782, 7.791], [8.458, 3.424, 7.931], [1.712, 2.148, 12.529], [2.932, 2.97, 8.845], [3.593, 10.493, 10.715], [5.375, 6.476, 6.194], [3.605, 5.546, 13.645], [8.534, 5.994, 7.69], [2.439, 8.27, 11.644], [9.028, 3.075, 6.433], [6.744, 1.276, 13.807], [9.896, 5.062, 9.629], [8.937, 9.77, 5.945], [5.785, 5.65, 15.219], [9.098, 7.178, 5.319], [3.725, 9.862, 5.339], [1.899, 6.135, 6.838], [8.55, 10.302, 10.097], [8.52, 4.809, 8.801], [5.188, 5.108, 13.78], [2.922, 4.879, 6.599], [5.168, 9.394, 5.963], [10.449, 7.977, 7.31], [9.308, 10.474, 14.101], [0.84, 8.941, 5.076], [6.051, 5.584, 12.445], [0.122, 1.322, 10.546], [9.71, 10.187, 12.485], [0.997, 2.535, 11.169], [6.382, 10.398, 5.53], [2.355, 1.893, 7.792], [1.236, 7.859, 10.651], [4.224, 2.313, 9.534], [6.114, 2.453, 12.92], [8.192, 1.866, 5.736], [4.716, 1.15, 10.525], [2.261, 3.598, 5.807], [1.65, 7.249, 9.214], [8.988, 4.465, 5.581], [10.079, 5.246, 11.21], [7.259, 4.852, 11.6], [4.015, 2.332, 23.499], [0.659, 5.162, 13.985], [2.726, 4.086, 23.869], [2.89, 9.357, 19.697], [1.349, 4.084, 22.399], [0.227, 9.335, 22.102], [8.007, 5.828, 21.908], [8.001, 9.33, 21.908], [3.419, 10.08, 17.63], [4.011, 9.332, 23.499], [6.218, 8.264, 15.513], [5.48, 5.834, 22.101], [5.165, 7.583, 23.92], [7.178, 4.047, 20.154], [2.753, 9.333, 21.916], [8.528, 5.159, 16.154], [1.741, 5.874, 18.273], [3.162, 2.484, 19.784], [1.556, 7.407, 14.476], [7.971, 7.581, 23.86], [9.129, 7.795, 19.83], [2.64, 10.454, 14.953], [1.348, 7.586, 22.4], [10.294, 4.473, 16.636], [2.72, 0.583, 23.87], [7.713, 9.245, 19.748], [8.742, 6.773, 14.934], [4.017, 5.832, 23.497], [9.781, 5.477, 19.248], [6.6, 4.084, 22.394], [6.775, 0.563, 20.298], [10.412, 7.585, 23.924], [5.167, 4.083, 23.921], [2.723, 7.586, 23.872], [9.75, 2.595, 18.938], [1.621, 4.026, 20.265], [9.26, 9.332, 23.491], [2.757, 5.836, 21.915], [0.229, 2.335, 22.103], [5.476, 9.335, 22.104], [3.937, 7.674, 19.334], [9.262, 2.334, 23.492], [8.331, 8.673, 16.123], [2.724, 1.528, 16.383], [5.163, 0.584, 23.923], [0.53, 4.126, 18.466], [7.97, 0.586, 23.856], [10.41, 0.584, 23.92], [0.244, 7.372, 18.795], [6.661, 7.507, 20.273], [7.973, 4.086, 23.869], [1.603, 7.514, 20.355], [6.593, 0.585, 22.391], [8.004, 2.342, 21.908], [0.345, 0.747, 18.696], [0.232, 5.836, 22.108], [10.414, 4.082, 23.922], [1.551, 0.732, 20.261], [1.346, 0.584, 22.398], [9.261, 5.832, 23.494], [7.327, 8.934, 17.814], [7.819, 3.58, 15.365], [6.596, 7.584, 22.39], [7.023, 1.908, 17.868], [3.068, 5.923, 19.836], [9.95, 7.879, 17.031], [1.114, 9.276, 18.647], [2.755, 2.331, 21.917], [7.856, 5.935, 19.718], [5.477, 2.335, 22.103], [7.892, 2.161, 19.657], [4.246, 2.101, 17.71], [4.116, 4.23, 19.639], [5.294, 3.505, 13.855], [5.531, 0.558, 15.937], [9.105, 0.211, 19.391], [7.417, 1.73, 15.852], [5.239, 0.455, 17.935], [2.135, 2.991, 15.28], [1.517, 9.265, 15.898], [9.733, 1.549, 14.192], [0.899, 0.52, 16.682], [7.941, 9.428, 14.044], [10.223, 7.093, 13.707], [5.312, 6.989, 16.581], [5.933, 9.857, 14.112], [3.611, 7.281, 15.878], [7.477, 5.83, 17.698], [8.699, 0.146, 15.938], [0.416, 6.65, 11.523], [2.255, 5.709, 15.044], [0.619, 2.944, 13.965], [4.072, 0.609, 19.876], [1.792, 2.392, 18.154]]}, "structure_after_r2SCAN": {"cell_angstrom": [10.5, 10.5, 29.0], "elements": "O O O O O O O O Si O Si O O O Si O Si O O Si O Si O O Si Si Si O O O Si O O O Si O Si O O O Si O O O O O O O O Si Si Si Si O Si O O O O Si O O Si O Si O Si O O O Si Si Hf O O Hf Hf O O O O Hf O O O O O Hf O Hf O O O O Hf O O Hf O Hf O Hf O O O O O O Hf O O O O Hf Hf Hf O Hf O O Hf O O O Hf O Hf O O O Hf Hf O O Hf O Hf O O O Hf O Hf O O O O O Sc Te O Te O O O Sc Te Sc O O O O Te Sc O O", "tags": "0010101011011011001010000001111001010101011010001010001011110011101010112121222212122121111211212112121222112222121121221121221221221121111212111111111111111111111111", "positions_angstrom": [[5.346, 7.885, 5.395], [6.791, 5.822, 5.796], [6.76, 8.578, 9.26], [0.037, 2.566, 6.611], [10.558, 9.158, 14.552], [3.437, 4.273, 8.03], [8.741, 5.53, 11.995], [1.665, 0.792, 5.643], [3.869, 9.008, 11.314], [6.066, 0.512, 9.952], [1.586, 2.216, 6.405], [7.329, 4.92, 9.925], [0.317, 9.096, 10.264], [2.336, 8.826, 7.142], [7.223, 10.172, 9.213], [1.83, 3.289, 9.968], [7.77, 0.373, 6.244], [4.191, 5.452, 5.772], [7.262, 3.254, 11.955], [1.474, 7.513, 7.618], [5.021, 1.785, 11.952], [8.383, 5.905, 6.065], [7.542, 0.557, 7.839], [5.347, 9.317, 7.592], [9.937, 8.491, 5.855], [5.214, 8.133, 8.706], [2.143, 9.734, 5.78], [0.058, 3.75, 11.728], [4.904, 9.083, 12.527], [4.291, 8.103, 9.987], [9.963, 10.366, 10.844], [5.153, 6.782, 7.791], [8.458, 3.424, 7.931], [1.774, 2.121, 12.464], [2.932, 2.97, 8.845], [3.586, 10.495, 10.689], [5.375, 6.476, 6.194], [3.721, 5.479, 13.577], [8.534, 5.994, 7.69], [2.424, 8.288, 11.616], [9.028, 3.075, 6.433], [6.876, 1.221, 13.681], [9.916, 5.029, 9.598], [8.937, 9.77, 5.945], [5.918, 5.608, 15.153], [9.098, 7.178, 5.319], [3.725, 9.862, 5.339], [1.899, 6.135, 6.838], [8.554, 10.295, 10.098], [8.52, 4.809, 8.801], [5.295, 5.055, 13.743], [2.922, 4.879, 6.599], [5.168, 9.394, 5.963], [10.449, 7.977, 7.31], [9.445, 10.406, 14.016], [0.84, 8.941, 5.076], [6.12, 5.552, 12.405], [0.16, 1.295, 10.476], [9.857, 10.114, 12.405], [1.016, 2.504, 11.132], [6.382, 10.398, 5.53], [2.355, 1.893, 7.792], [1.252, 7.848, 10.603], [4.224, 2.316, 9.534], [6.19, 2.407, 12.857], [8.192, 1.866, 5.736], [4.716, 1.146, 10.516], [2.261, 3.598, 5.807], [1.691, 7.207, 9.192], [8.988, 4.465, 5.581], [10.118, 5.202, 11.177], [7.308, 4.822, 11.564], [4.263, 2.206, 23.323], [0.816, 5.129, 13.882], [2.974, 3.959, 23.693], [3.094, 9.234, 19.525], [1.597, 3.958, 22.223], [0.475, 9.208, 21.927], [8.255, 5.701, 21.733], [8.249, 9.203, 21.732], [3.619, 10.007, 17.476], [4.26, 9.206, 23.324], [6.353, 8.22, 15.423], [5.728, 5.707, 21.926], [5.414, 7.456, 23.744], [7.428, 3.921, 19.986], [3.001, 9.206, 21.741], [8.72, 5.081, 16.007], [1.956, 5.749, 18.08], [3.384, 2.378, 19.619], [1.746, 7.358, 14.355], [8.219, 7.455, 23.685], [9.376, 7.655, 19.68], [2.848, 10.362, 14.784], [1.596, 7.459, 22.225], [10.475, 4.316, 16.434], [2.968, 0.456, 23.695], [7.972, 9.124, 19.6], [8.876, 6.703, 14.789], [4.265, 5.706, 23.321], [10.002, 5.345, 19.038], [6.848, 3.957, 22.218], [7.011, 0.431, 20.119], [10.66, 7.459, 23.748], [5.416, 3.956, 23.746], [2.971, 7.459, 23.697], [9.98, 2.477, 18.752], [1.842, 3.911, 20.076], [9.508, 9.206, 23.316], [3.005, 5.71, 21.74], [0.478, 2.208, 21.927], [5.724, 9.208, 21.928], [4.143, 7.558, 19.144], [9.51, 2.207, 23.317], [8.495, 8.576, 15.988], [2.977, 1.442, 16.216], [5.411, 0.457, 23.748], [0.753, 4.0, 18.263], [8.218, 0.459, 23.681], [10.658, 0.457, 23.745], [0.462, 7.247, 18.608], [6.905, 7.386, 20.101], [8.221, 3.959, 23.694], [1.829, 7.396, 20.171], [6.841, 0.458, 22.216], [8.252, 2.215, 21.733], [0.572, 0.642, 18.521], [0.48, 5.709, 21.932], [10.662, 3.955, 23.747], [1.78, 0.61, 20.082], [1.595, 0.458, 22.223], [9.51, 5.705, 23.319], [7.55, 8.823, 17.684], [7.975, 3.525, 15.219], [6.844, 7.458, 22.215], [7.23, 1.806, 17.724], [3.274, 5.804, 19.66], [10.119, 7.726, 16.865], [1.321, 9.159, 18.462], [3.003, 2.204, 21.741], [8.095, 5.811, 19.558], [5.725, 2.208, 21.928], [8.132, 2.033, 19.493], [4.466, 2.019, 17.602], [4.335, 4.126, 19.479], [5.42, 3.453, 13.838], [5.651, 0.527, 15.791], [9.349, 0.101, 19.248], [7.578, 1.675, 15.71], [5.426, 0.359, 17.805], [2.333, 2.911, 15.161], [1.726, 9.195, 15.742], [9.846, 1.492, 14.089], [1.111, 0.44, 16.499], [8.071, 9.368, 13.929], [10.387, 7.082, 13.625], [5.477, 6.946, 16.504], [6.056, 9.806, 14.021], [3.765, 7.191, 15.834], [7.673, 5.749, 17.542], [8.857, 0.061, 15.814], [0.448, 6.623, 11.464], [2.391, 5.664, 14.964], [0.731, 2.911, 13.947], [4.298, 0.492, 19.706], [2.019, 2.275, 17.977]]}, "run_times": ["melt and quench of 2 cells with the learned potential PET-MAD, 64 runs (166 atoms): 2,055 to 4,814 s each on 4 vCPUs (AMD EPYC, Intel Xeon).", "r²SCAN relaxation, 128 runs (166 atoms): 116 to 928 s each on 16 vCPUs (AMD EPYC, Intel Xeon).", "HSE06 single point, 4 runs (166 atoms): 445 to 542 s each on 16 vCPUs (AMD EPYC)."]}